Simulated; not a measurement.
{"formula": "NdP5O14", "space_group": "P2_1/c", "property": "band gap", "method": {"name": "HSE06, without phonons or spin–orbit coupling", "program": "our DFT code"}, "notes": ["Real 4f levels can lie within the gap, and absorb light below it.", "The remaining notes are on the crystal's structure and ground state.", "Nd is calculated as trivalent, with its 4f electrons held in the core, so their moment and levels are left out. Its PAW file is pslibrary's, regenerated with an added f projector that was set by agreement with VASP."], "structure": {"cell": {"a": 8.795, "b": 9.036, "c": 13.058, "beta": 90.65}, "sites": [["Nd", "4e", 0.223, 0.1907, 0.0015], ["P", "4e", 0.0101, 0.5075, 0.7047], ["P", "4e", 0.1858, 0.7462, 0.4998], ["P", "4e", 0.2525, 0.5477, 0.1647], ["P", "4e", 0.2757, 0.5519, 0.8369], ["P", "4e", 0.492, 0.0028, 0.8253], ["O", "4e", 0.0329, 0.6858, 0.9928], ["O", "4e", 0.0835, 0.1189, 0.8494], ["O", "4e", 0.0875, 0.1148, 0.1516], ["O", "4e", 0.0877, 0.5678, 0.2057], ["O", "4e", 0.1324, 0.5999, 0.7721], ["O", "4e", 0.2099, 0.5847, 0.4984], ["O", "4e", 0.2678, 0.0951, 0.3836], ["O", "4e", 0.2749, 0.6927, 0.1009], ["O", "4e", 0.2807, 0.0902, 0.6089], ["O", "4e", 0.2957, 0.684, 0.9133], ["O", "4e", 0.3605, 0.5795, 0.2578], ["O", "4e", 0.4141, 0.5816, 0.7658], ["O", "4e", 0.4169, 0.1153, 0.1261], ["O", "4e", 0.423, 0.123, 0.8854]], "relaxed_in": "r²SCAN", "starting_structure": "a measured one from the Crystallography Open Database"}, "values": {"band_gap_eV": 7.54, "gap_type": "direct", "valence_top_at": "Γ", "conduction_bottom_at": "Γ", "least_direct_gap_eV": 7.54}, "ground_state": {"method": "r²SCAN", "program": "our DFT code", "energy_above_hull_meV_per_atom": 0, "band_gap_eV": 6.34, "magnetic_order_without_4f_moments": "none"}, "notes_on_the_results": {"on_the_method": {"known_error": "In our tests on 19 crystals other than halides to which it gave over 6 eV, HSE06 missed the measured gap, mostly an edge of absorption, by 0.65 eV on average, and was usually too narrow."}}, "run_times": {"this_property": ["Our DFT code, HSE06 single point with band energies (80 atoms, 6 k-points, bands at 6 k-points): 8.7 min on 32 vCPUs (AMD EPYC)."]}}